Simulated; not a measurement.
{"formula": "BaLaPd4Sn2", "space_group": "P-6m2", "property": "Bader charges", "method": {"name": "r²SCAN, with Bader's analysis of the density", "program": "our DFT code", "known_error": "In our tests on over 100 crystals, our DFT code's and VASP's mean charges of an element differed by 0.01 e in the median, and by about 0.3 e at most, in perchlorates, where our DFT code's match a calculation with all the electrons."}, "notes": ["A Bader charge is not an oxidation state: in a salt it's usually smaller, and in an alloy it also counts how the atoms share the space.", "Our own script averages the atoms' charges, and gives any maximum of the density on a bond between two like atoms of a non-metal or metalloid to those atoms.", "Electrons between the atoms, as in an electride, count as an atom's unless the density has a maximum there.", "The values leave out spin–orbit coupling."], "values": {"mean_charges_e": {"Ba": 1.29, "La": 1.63, "Pd": -0.77, "Sn": 0.07}, "mean_basin_volumes_Å3": {"Ba": 28.6, "La": 22.4, "Pd": 23.0, "Sn": 25.5}}, "structure": {"cell": {"a": 4.636, "c": 10.417}, "sites": [["Ba", "1a", 0, 0, 0], ["La", "1d", "1/3", "2/3", 0.5], ["Pd", "2g", 0, 0, 0.3218], ["Pd", "2h", "1/3", "2/3", 0.216], ["Sn", "2i", "2/3", "1/3", 0.2648]], "relaxed_in": "r²SCAN", "starting_structure": "a calculated one from the Open Quantum Materials Database"}, "ground_state": {"method": "r²SCAN", "program": "our DFT code", "energy_above_hull_meV_per_atom": 38, "magnetic_order": "none"}, "run_times": {"this_property": ["Our DFT code, r²SCAN single point with Bader charges (8 atoms, 605 k-points): 30 s on 4 vCPUs (AMD EPYC)."]}}